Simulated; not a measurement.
{"formula": "LaPt3Zn2", "space_group": "P6/mmm", "property": "relaxed structure and formation energy", "method": {"name": "r²SCAN", "program": "our DFT code", "known_error": "On alloys and other crystals with few anions or none in our tests, it missed measured formation enthalpies by 0.05 eV per atom and volumes by 1.5% on average. Its competing phases and elements may have used any of our builds. Put on one zero, their energies agreed within 0.13 meV per atom in nine of ten, but about one magnetic run in fifty ended in another state."}, "notes": ["A learned potential took the relaxation's first steps, and DFT finished it. No distortion of lower symmetry was looked for, except any that an order of spins or orbitals brings, so the crystal may be unstable against one.", "The values with spin–orbit coupling rest on a further run, with no atom moved. All the others leave it out. In our tests on six compounds, our DFT code and VASP differed by 0.01 eV per atom on average in the coupling's effect on the formation energy.", "The hull is built from a list of measured and predicted phases of these elements, in the same method. Most of those were relaxed by a learned potential and then loosely by DFT, which in a few left the potential's cell as it was.", "In our tests the cohesive energies of 22 transition metals missed by 0.4 eV per atom on average, and a compound carries its elements' errors in proportion.", "The states at the Fermi level are averaged over about 0.1 eV.", "The formation energy is relative to double hcp La, fcc Pt and hcp Zn.", "Our list of phases has no other structure of this formula, so none was compared."], "structure": {"cell": {"a": 5.58, "c": 3.996}, "sites": [["La", "1a", 0, 0, 0], ["Pt", "3g", 0.5, 0, 0.5], ["Zn", "2c", "1/3", "2/3", 0]], "relaxed_in": "r²SCAN", "before_relaxation": {"source": "a calculated one from the Open Quantum Materials Database", "space_group": "P6/mmm", "cell": {"a": 5.593, "c": 4.069}, "sites": [["La", "1a", 0, 0, 0], ["Pt", "3g", 0.5, 0, 0.5], ["Zn", "2c", "1/3", "2/3", 0]]}}, "values": {"formation_energy_eV_per_atom": -0.928, "energy_above_hull_meV_per_atom": 0, "cohesive_energy_eV_per_atom": 4.91, "band_gap_eV": 0.0, "states_at_fermi_level_per_eV_per_atom": 0.39, "unenhanced_sommerfeld_coefficient_mJ_per_K2_per_mol_of_atoms": 0.92, "density_g_per_cm3": 13.17, "volume_Å3_per_atom": 17.96, "magnetic_order": "none", "formation_energy_with_spin_orbit_eV_per_atom": -0.907, "band_gap_with_spin_orbit_eV": 0.0, "states_at_fermi_level_with_spin_orbit_per_eV_per_atom": 0.4, "dimensions_of_bonding": 3, "is_polar": false, "nearest_neighbours_Å": {"Pt–Zn": 2.57, "La–Zn": 3.22}, "neighbours": {"La": "6 Zn at 3.22 Å, 12 Pt at 3.43 Å and 2 La at 4.00 Å", "Pt": "4 Zn at 2.57 Å, 4 Pt at 2.79 Å and 4 La at 3.43 Å [icosahedron]", "Zn": "6 Pt at 2.57 Å, 3 La at 3.22 Å and 3 Zn at 3.22 Å"}, "lowest_mixture_of_other_formulas": [{"formula": "La6Pt13Zn4", "space_group": "Im-3m", "share_of_atoms": 0.426, "formation_energy_eV_per_atom": -1.074, "structure_is_by_analogy": true}, {"formula": "PtZn", "space_group": "P4/mmm", "share_of_atoms": 0.296, "formation_energy_eV_per_atom": -0.632, "structure_is_from": "the Materials Project"}, {"formula": "LaPt2Zn2", "space_group": "I4/mmm", "share_of_atoms": 0.278, "formation_energy_eV_per_atom": -0.898, "structure_is_from": "OQMD"}], "energy_above_that_mixture_meV_per_atom": -33}, "notes_on_the_results": {"notes": ["The relaxed crystal is itself among the listed phases, one built by analogy with a form of LaNi₃Zn₂.", "No lower state came from starting with parallel spins."]}, "run_times": {"relaxation_and_ground_state": ["The learned potential PET-MAD, first guess at the structure, which DFT may not use (6 atoms): 10 s on 4 vCPUs (AMD EPYC).", "Our DFT code, r²SCAN single point, 5 runs (6 atoms): from 7 s (441 k-points, spin-polarised, light settings) to 11 s (972 k-points) on 4 vCPUs (AMD EPYC), summing to 44 s.", "Our DFT code, r²SCAN relaxation (6 atoms, 490 k-points, 4 steps): 13 s on 4 vCPUs (AMD EPYC).", "Our DFT code, r²SCAN relaxation (6 atoms, 972 k-points, 4 steps): 8 s on 16 vCPUs (AMD EPYC).", "Our DFT code, r²SCAN single point with band energies (6 atoms, 490 k-points, bands at 185 k-points): 10 s on 4 vCPUs (AMD EPYC).", "Our DFT code, r²SCAN single point with density of states (6 atoms, 216 k-points, 1,728-point k-mesh for the density of states): 10 s on 4 vCPUs (AMD EPYC).", "Our DFT code, r²SCAN+SOC single point with density of states (6 atoms, 216 k-points, 1,728-point k-mesh for the density of states): 12 s on 16 vCPUs (AMD EPYC).", "Together these used 11 vCPU-minutes."]}}